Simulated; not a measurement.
{"material": "amorphous SiO₂/largely crystalline HfO₂ with an oxide layer of W, at 10.9×10¹⁴ cations/cm²", "family": "thinner and thicker dipole layers between amorphous silica and largely crystalline hafnia", "design": {"dopant": "W", "codopant": null, "share": 50, "cations": 12}, "added_cations_1e14_per_cm2": {"W": 10.88}, "method": "Learned potentials made this structure. NEP89 quenched the two films, and PET-MAD relaxed them, and then, with every mass set to 25 u, melted the middle of the stack at 5000 K, held it at 3200 K for 4.5 ps, cooled it to 1400 K in 9 ps and then to 100 K, and relaxed it. r²SCAN at 500 eV (PAW, Γ point, dipole correction) then relaxed it for up to 12 steps, towards 0.12 eV/Å. Atoms tagged 0 stayed where the potentials put them, and those tagged 2 moved as one body. The undoped stacks' and crystalline oxides' values were calculated beforehand in the DFT code, with the same PAW files. A threshold shift is the vacuum step of a blank, which is the same stack with a layer of HfO₂, less this stack's. Each film's order is measured by the strongest Bragg peak of its outermost 12 cations, which is 1 in a perfect crystal. With only that many atoms, even a glass has a sizeable peak by chance. They are mostly atoms that are held during the melt, so either film can be less ordered nearer the layer. A cell counts only if a chain of bonds to oxygen joins the silica to the hafnia. By our own rule, a bond is within 1.25 times the sum of two covalent radii, or 3.1 Å for Ag, Cd, Hg, Tl, Pb, Bi and Po. This test wasn't applied to the blank's cells, or to those of the check against measurements. The blank's layer has as many cations as this one. What HSE06 adds to the blank is taken from a blank with eight.", "check_against_measurements": "At this dose the method failed its check. With La, Al and Y, mean shifts from the blank were 0.37 V off, where predicting no shift gives 0.29, though the three came out in the measured order. From the stack with no layer, which wasn't the check's zero, they were 0.20 V off. The measured values were interpolated or scaled from other doses, and the other elements and quantities are unchecked at this one. No measured shift was compared for W.", "limits": "There is no silicon channel, gate metal or fixed charge, and the layer was put at the interface by hand. The potentials have no explicit long-range electrostatics. PET-MAD's energies favour large dipoles more than r²SCAN's do, so it probably exaggerates differences between layers. The slab's free faces can set its gap. The melt's height is fixed by an assumed volume for each oxide, which the added thickness mostly repeats.", "zero_of_the_shifts": "The blank only adds HfO₂ to HfO₂, which should shift nothing, yet its vacuum step lies 0.41 ± 0.05 V from that of the stack with no layer, for an unknown cause. So the zero of these shifts is unsure by about that much, and those from the blank were mostly more negative than the measured ones. This layer's mean shift is negative from the blank and positive from the stack with no layer, so the calculation doesn't show which way it moves a threshold.", "threshold_shift_of_all_cells_V": {"mean": -0.392, "standard_error": 0.086, "cells": 108, "mean_from_the_stack_with_no_layer": 0.01}, "r2SCAN": {"vacuum_step_hafnia_less_silica_eV": -0.716, "slab_gap_eV": 1.954, "highest_filled_state_shares": {"O": 0.95, "Si": 0.0, "Hf": 0.05, "W": 0.0}, "lowest_empty_state_shares": {"O": 0.38, "Si": 0.01, "Hf": 0.03, "W": 0.58}, "threshold_shift_V": -1.2, "largest_force_left_eV_per_angstrom": 1.687, "dopants": {"W": {"effective_coordination_number": 4.41, "oxygen_bond_angstrom": 1.828, "share_of_its_oxygens_on_Si": 0.11, "share_of_its_oxygens_on_Hf": 0.47}}, "strongest_Bragg_peak_of_the_outermost": {"Hf": 1.0, "Si": 0.47}, "fewest_bonds_to_cut_to_part_the_films": 5, "Si_O_Si_bridges": 45, "oxygens_on_one_Si": 6, "O_O_bonds": 0}, "structure_from_the_learned_potentials": {"cell_angstrom": [10.5, 10.5, 33.0], "elements": "O Si Si Si O O O Si O O O Si Si O Si O Si Si Si O Si O O Si O O O Si Si O O O O O Si O O Si O O Si O O O O Si O O Si O O O O Si O Si O O O Si Si O O Si O O O O O O O O O O O O O O O Hf O O O Hf O O O Hf O O Hf O Hf O O O O Hf O O O Hf O O Hf O O Hf Hf Hf O O O Hf O Hf O O O O O Hf Hf Hf Hf O O O Hf Hf O O Hf O O O Hf Hf Hf O Hf O O O W O W O O W O O O O O O O O O W O W O O O O W O W O O W O W O O O W O O O O O O O O W O O W O O", "tags": "001111000001101110010001101001100011101001111100110101001111100011011110122121111112121212212111211222211221211221212212121221111222122211212221111111111111111111111111111111111111111111111111", "positions_angstrom": [[3.377, 3.662, 5.968], [4.443, 4.417, 6.952], [7.117, 6.462, 9.168], [7.759, 0.768, 10.423], [7.613, 6.59, 12.379], [10.173, 7.018, 11.921], [4.053, 10.207, 8.416], [3.452, 9.07, 7.413], [10.32, 10.194, 5.781], [0.429, 7.787, 7.064], [9.6, 4.135, 7.279], [2.792, 10.104, 12.083], [4.706, 0.414, 9.749], [0.727, 4.237, 5.324], [4.922, 4.183, 13.868], [7.572, 0.672, 12.051], [1.069, 7.554, 11.326], [1.226, 7.245, 8.413], [0.24, 4.218, 8.398], [4.416, 7.172, 12.234], [5.361, 7.169, 6.896], [0.87, 9.965, 8.236], [9.397, 2.346, 5.29], [8.675, 7.461, 11.52], [0.937, 1.23, 9.927], [4.699, 8.564, 6.509], [4.183, 4.808, 10.833], [9.644, 3.925, 5.692], [10.428, 0.563, 8.911], [1.657, 8.959, 11.878], [9.052, 0.062, 9.668], [4.219, 6.012, 6.829], [7.773, 5.666, 7.923], [6.551, 6.678, 5.904], [1.347, 2.063, 11.226], [3.596, 4.94, 13.325], [10.119, 3.929, 9.818], [0.819, 9.331, 6.736], [6.122, 4.414, 12.832], [2.749, 7.837, 8.251], [1.814, 3.294, 6.17], [8.245, 7.346, 9.938], [2.121, 1.076, 12.241], [7.431, 7.843, 16.252], [10.338, 2.844, 15.861], [3.55, 5.801, 11.944], [6.019, 4.172, 6.559], [0.948, 5.666, 8.509], [7.57, 9.794, 12.93], [6.346, 0.286, 9.744], [9.992, 1.498, 7.658], [8.574, 8.972, 11.975], [1.41, 1.772, 5.76], [3.754, 3.492, 9.968], [2.364, 9.515, 6.285], [7.235, 5.285, 6.414], [2.097, 6.319, 11.507], [2.275, 3.251, 10.633], [0.699, 7.85, 9.791], [9.277, 3.233, 10.999], [7.164, 5.14, 11.845], [4.112, 3.984, 8.476], [5.928, 7.349, 8.424], [10.37, 1.303, 6.076], [6.669, 5.356, 10.298], [10.451, 2.544, 11.911], [1.483, 3.366, 7.768], [4.474, 1.101, 19.82], [3.935, 10.131, 10.941], [8.518, 4.273, 11.925], [4.444, 2.012, 10.001], [8.346, 4.826, 5.297], [6.64, 2.539, 19.478], [3.324, 5.32, 25.892], [10.323, 0.069, 25.889], [7.965, 9.261, 23.221], [6.822, 7.847, 25.702], [1.335, 1.399, 18.018], [0.562, 2.897, 21.526], [3.286, 7.968, 23.567], [4.966, 6.65, 24.066], [1.624, 1.728, 23.875], [9.292, 8.806, 17.804], [10.324, 3.846, 27.278], [4.999, 9.024, 23.023], [8.572, 2.552, 27.649], [5.255, 3.932, 23.969], [1.573, 1.182, 26.172], [3.391, 0.915, 22.283], [5.072, 7.804, 27.657], [3.324, 3.844, 27.275], [3.019, 4.097, 22.681], [5.075, 1.181, 26.172], [1.699, 6.696, 24.016], [8.186, 3.969, 23.548], [2.855, 3.046, 20.157], [3.322, 2.593, 25.688], [5.806, 6.685, 19.606], [5.228, 1.306, 24.083], [1.577, 4.992, 27.709], [3.323, 0.066, 25.886], [8.573, 6.438, 26.189], [1.572, 2.552, 27.642], [3.314, 7.355, 14.716], [1.676, 5.471, 22.477], [8.574, 10.249, 27.706], [10.324, 5.322, 25.896], [4.706, 9.907, 21.178], [10.322, 9.101, 27.284], [4.05, 2.857, 16.133], [9.528, 7.152, 21.209], [5.073, 2.551, 27.644], [10.316, 2.597, 25.691], [8.704, 5.638, 22.452], [5.074, 4.991, 27.707], [6.708, 7.872, 23.624], [10.314, 7.848, 25.703], [8.571, 7.806, 27.664], [2.952, 6.031, 18.485], [6.822, 2.595, 25.689], [10.429, 0.472, 22.503], [8.573, 1.185, 26.174], [6.749, 2.572, 23.487], [5.076, 6.433, 26.185], [6.825, 3.844, 27.277], [2.551, 9.118, 21.777], [1.845, 9.56, 24.061], [8.427, 4.638, 20.625], [8.372, 0.139, 21.954], [3.323, 9.1, 27.281], [6.825, 5.32, 25.894], [1.574, 10.247, 27.703], [9.918, 2.651, 23.359], [5.072, 10.247, 27.704], [1.571, 7.805, 27.656], [8.575, 4.993, 27.71], [4.916, 5.196, 22.432], [3.647, 2.466, 23.633], [6.824, 9.099, 27.283], [10.428, 4.693, 23.083], [1.574, 6.434, 26.186], [6.824, 0.067, 25.889], [3.321, 7.845, 25.7], [8.351, 6.688, 24.045], [5.836, 10.138, 16.827], [10.45, 10.406, 15.961], [1.303, 5.741, 18.788], [8.146, 2.34, 10.258], [5.308, 2.958, 21.749], [0.632, 4.583, 15.764], [4.881, 1.172, 16.778], [7.996, 5.236, 15.675], [0.389, 5.886, 16.996], [4.503, 3.384, 18.113], [3.41, 6.545, 22.084], [1.547, 0.682, 20.464], [5.9, 6.817, 14.431], [8.289, 9.854, 14.4], [0.447, 5.198, 14.209], [1.718, 0.071, 22.611], [6.532, 0.038, 21.251], [8.326, 3.179, 19.594], [8.498, 3.918, 18.06], [4.807, 8.12, 20.351], [8.318, 2.196, 21.762], [5.849, 6.16, 17.653], [4.546, 8.179, 13.851], [9.237, 9.706, 20.339], [1.139, 2.321, 19.955], [5.25, 4.582, 15.478], [5.597, 9.352, 18.34], [0.852, 1.363, 16.336], [5.128, 9.109, 15.545], [8.906, 8.956, 15.963], [3.522, 9.704, 13.461], [6.127, 9.158, 13.088], [2.409, 1.45, 15.537], [6.57, 6.141, 15.964], [9.949, 7.832, 15.248], [9.752, 2.004, 19.473], [4.543, 2.657, 14.222], [6.652, 6.383, 22.006], [7.713, 7.32, 19.352], [0.477, 7.441, 19.023], [8.442, 1.359, 24.032], [5.078, 4.949, 20.304], [9.324, 8.08, 19.621], [1.151, 5.58, 20.578], [2.331, 4.089, 15.949], [4.737, 2.852, 19.844], [7.557, 0.06, 16.739], [0.973, 3.909, 18.611]]}, "structure_after_r2SCAN": {"cell_angstrom": [10.5, 10.5, 33.0], "elements": "O Si Si Si O O O Si O O O Si Si O Si O Si Si Si O Si O O Si O O O Si Si O O O O O Si O O Si O O Si O O O O Si O O Si O O O O Si O Si O O O Si Si O O Si O O O O O O O O O O O O O O O Hf O O O Hf O O O Hf O O Hf O Hf O O O O Hf O O O Hf O O Hf O O Hf Hf Hf O O O Hf O Hf O O O O O Hf Hf Hf Hf O O O Hf Hf O O Hf O O O Hf Hf Hf O Hf O O O W O W O O W O O O O O O O O O W O W O O O O W O W O O W O W O O O W O O O O O O O O W O O W O O", "tags": "001111000001101110010001101001100011101001111100110101001111100011011110122121111112121212212111211222211221211221212212121221111222122211212221111111111111111111111111111111111111111111111111", "positions_angstrom": [[3.377, 3.662, 5.968], [4.443, 4.417, 6.952], [7.125, 6.484, 9.173], [7.764, 0.781, 10.405], [7.608, 6.6, 12.394], [10.155, 6.966, 11.881], [4.053, 10.207, 8.416], [3.452, 9.07, 7.413], [10.32, 10.194, 5.781], [0.429, 7.787, 7.064], [9.6, 4.135, 7.279], [2.748, 10.092, 12.054], [4.691, 0.412, 9.753], [0.727, 4.237, 5.324], [4.972, 4.304, 13.997], [7.647, 0.697, 12.032], [1.047, 7.544, 11.319], [1.226, 7.245, 8.413], [0.24, 4.218, 8.398], [4.431, 7.159, 12.312], [5.361, 7.169, 6.896], [0.87, 9.965, 8.236], [9.397, 2.346, 5.29], [8.66, 7.507, 11.575], [0.935, 1.231, 9.926], [4.699, 8.564, 6.509], [4.173, 4.803, 10.87], [9.644, 3.925, 5.692], [10.428, 0.563, 8.911], [1.589, 8.979, 11.831], [9.053, 0.054, 9.67], [4.219, 6.012, 6.829], [7.773, 5.666, 7.923], [6.551, 6.678, 5.904], [1.34, 2.067, 11.223], [3.608, 4.951, 13.387], [10.107, 3.944, 9.816], [0.819, 9.331, 6.736], [6.124, 4.484, 12.898], [2.749, 7.837, 8.251], [1.814, 3.294, 6.17], [8.176, 7.441, 9.994], [2.113, 1.076, 12.234], [7.441, 8.141, 16.374], [10.32, 3.458, 16.314], [3.552, 5.795, 11.993], [6.019, 4.172, 6.559], [0.948, 5.666, 8.509], [7.604, 9.893, 13.008], [6.332, 0.295, 9.777], [9.992, 1.498, 7.658], [8.679, 8.967, 12.227], [1.41, 1.772, 5.76], [3.749, 3.497, 9.971], [2.364, 9.515, 6.285], [7.235, 5.285, 6.414], [2.114, 6.347, 11.554], [2.265, 3.26, 10.632], [0.684, 7.84, 9.784], [9.263, 3.239, 10.985], [7.158, 5.159, 11.856], [4.112, 3.984, 8.476], [5.928, 7.349, 8.424], [10.37, 1.303, 6.076], [6.671, 5.379, 10.307], [10.435, 2.548, 11.89], [1.483, 3.366, 7.768], [4.753, 1.791, 20.156], [3.914, 10.126, 10.937], [8.485, 4.255, 11.923], [4.426, 2.01, 10.001], [8.346, 4.826, 5.297], [6.806, 3.376, 19.519], [3.25, 6.019, 26.25], [10.249, 0.768, 26.247], [7.922, 9.779, 23.328], [6.749, 8.546, 26.06], [1.425, 1.967, 18.275], [0.727, 3.629, 21.783], [3.282, 8.653, 23.916], [4.859, 7.312, 24.411], [1.517, 2.43, 24.199], [9.117, 9.228, 18.042], [10.25, 4.545, 27.636], [5.027, 9.752, 23.538], [8.498, 3.251, 28.008], [5.231, 4.57, 24.148], [1.5, 1.881, 26.53], [3.358, 1.801, 22.618], [4.999, 8.503, 28.016], [3.25, 4.543, 27.633], [3.001, 4.837, 22.968], [5.001, 1.88, 26.53], [1.682, 7.398, 24.329], [8.133, 4.521, 23.846], [3.025, 3.717, 20.397], [3.248, 3.292, 26.047], [5.256, 7.535, 19.494], [5.085, 2.048, 24.458], [1.503, 5.691, 28.067], [3.25, 0.765, 26.244], [8.5, 7.137, 26.547], [1.499, 3.251, 28.001], [3.657, 7.439, 14.998], [1.67, 6.197, 22.779], [8.5, 10.948, 28.064], [10.25, 6.021, 26.255], [4.806, 10.811, 21.796], [10.249, 9.8, 27.643], [3.996, 3.168, 16.369], [9.359, 7.692, 21.417], [5.0, 3.25, 28.002], [10.242, 3.296, 26.049], [8.618, 6.267, 22.89], [5.0, 5.69, 28.066], [6.668, 8.477, 24.01], [10.241, 8.548, 26.061], [8.497, 8.504, 28.022], [3.098, 7.195, 19.016], [6.748, 3.294, 26.048], [10.457, 1.069, 22.71], [8.499, 1.884, 26.533], [6.653, 3.086, 23.654], [5.002, 7.132, 26.544], [6.751, 4.543, 27.635], [2.759, 9.938, 22.113], [1.829, 10.28, 24.347], [8.108, 5.324, 21.122], [8.411, 0.817, 22.325], [3.25, 9.799, 27.639], [6.752, 6.019, 26.252], [1.501, 10.946, 28.061], [9.907, 3.364, 23.617], [4.999, 10.946, 28.062], [1.497, 8.504, 28.014], [8.502, 5.692, 28.068], [4.922, 5.909, 22.632], [3.55, 3.274, 24.063], [6.75, 9.798, 27.642], [10.425, 5.362, 23.381], [1.5, 7.134, 26.544], [6.751, 0.766, 26.247], [3.247, 8.544, 26.059], [8.371, 7.368, 24.461], [5.494, 10.363, 16.848], [10.155, 11.022, 16.33], [1.452, 6.545, 19.092], [8.144, 2.348, 10.221], [5.495, 3.831, 21.855], [0.794, 5.124, 16.154], [4.476, 1.331, 17.065], [8.044, 5.468, 15.998], [0.825, 6.614, 17.168], [4.576, 3.835, 18.226], [3.391, 7.311, 22.334], [1.614, 1.39, 20.756], [6.142, 7.119, 14.494], [8.136, 10.176, 14.543], [0.54, 5.679, 14.589], [1.748, 0.816, 22.918], [6.439, 1.472, 22.321], [8.422, 4.004, 19.982], [8.942, 4.997, 18.655], [5.24, 9.215, 20.744], [8.674, 2.94, 21.91], [5.899, 6.456, 17.774], [4.653, 8.248, 13.83], [8.815, 10.22, 20.568], [1.214, 3.018, 20.207], [5.304, 4.899, 15.537], [5.016, 9.107, 17.994], [0.741, 1.895, 16.641], [5.186, 9.616, 15.318], [8.788, 9.382, 16.171], [3.432, 9.607, 13.425], [6.145, 9.255, 13.012], [2.219, 1.885, 15.662], [6.597, 6.377, 16.11], [9.964, 8.383, 15.483], [9.922, 2.823, 19.694], [4.651, 2.818, 14.533], [6.65, 6.978, 22.578], [7.36, 7.89, 19.611], [0.28, 7.954, 19.291], [8.424, 1.985, 24.251], [5.008, 5.807, 20.471], [8.983, 8.583, 19.862], [1.245, 6.194, 20.836], [2.463, 4.501, 16.162], [4.836, 3.561, 20.058], [7.201, 0.3, 16.995], [1.274, 4.677, 18.777]]}, "notes_on_the_results": {"note": "This is one small cell. Its step scatters from cell to cell by 0.6 to 1.2 V, depending on the layer, so only the mean of many is a prediction. A state's shares are as the DFT code divides it among the atoms, and another division would give other shares. In 25 of the 108 cells in the mean, cutting 3 bonds or fewer would part the two films. The other 83 have a mean shift of −0.36 ± 0.10 V."}, "run_times": ["melt and quench of 2 cells with the learned potential PET-MAD, 64 runs (192 atoms): 2,823 to 6,207 s each on 4 vCPUs (AMD EPYC, Intel Xeon).", "r²SCAN relaxation, 128 runs (192 atoms): 179 to 1,510 s each on 16 vCPUs (AMD EPYC, Intel Xeon).", "HSE06 single point, 4 runs (192 atoms): 663 to 1,367 s each on 16 vCPUs (AMD EPYC, Intel Xeon)."]}